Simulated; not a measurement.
{"formula": "ZrPdPtZn", "space_group": "F-43m", "property": "orbital make-up of the electronic states", "method": {"name": "r²SCAN, with Löwdin's projections of the states", "program": "our DFT code", "known_error": "In our tests on 61 crystals, our DFT code and VASP agreed within 0.05 eV on a centre and 1 point on a share nine times in ten, but another choice of orbitals often changes a share by 10 to 60% of itself, and typically moves a centre by 0.1 eV, or by 0.3 for an early metal's d and 0.7 for a metal's p."}, "notes": ["Our DFT code projects the states on free atoms' orbitals, made orthogonal by Löwdin's method, and our own script averages over energy, so counts and shares are approximate.", "A shell's centre is the mean energy of the middle 80% of its filled states, over all its element's atoms, and its marks are the means around their 10% and 90% points. Its count includes its share of the bonds, so a formally empty shell has one too.", "In our tests against measurement (in arXiv:1505.05245 and arXiv:2007.11150), r²SCAN put the d states of Zn and Cd 1.6 to 3.2 eV too high.", "Energies are from the Fermi level, and states are counted down to −12 eV, or −17 for Zr 4d and Zn 3d. A shell may have gaps between its marks, so its centre is a mean and needn't be a level. Weight in a distant band can pull a mark far out, and the centre too.", "Densities of states are of both spins, and are converged to about 5%, except beside narrow peaks and in dips. Those at the Fermi level are averaged over about 0.1 eV, so beside a steep edge they take in its tail.", "The rest of the states lies in shells that aren't named, such as most elements' outer s, or in no orbital, as between the atoms. Most metals' empty p shells aren't projected on, so their neighbours' counts and shares take in part of that weight.", "These states are calculated without spin–orbit coupling, which would split Pt 5d."], "structure": {"cell": {"a": 6.401}, "sites": [["Zr", "4a", 0, 0, 0], ["Pd", "4c", 0.25, 0.25, 0.25], ["Pt", "4d", 0.75, 0.75, 0.75], ["Zn", "4b", 0.5, 0.5, 0.5]], "relaxed_in": "r²SCAN", "starting_structure": "a calculated one from the Alexandria database"}, "values": {"filled_shells": {"Zr 4d": {"electrons_per_atom": 3.0, "centre_eV": -3.19, "lower_mark_eV": -5.9, "upper_mark_eV": -0.4}, "Pd 4d": {"electrons_per_atom": 9.3, "centre_eV": -3.57, "lower_mark_eV": -5.2, "upper_mark_eV": -2.1}, "Pt 5d": {"electrons_per_atom": 9.0, "centre_eV": -3.84, "lower_mark_eV": -5.4, "upper_mark_eV": -2.3}, "Zn 3d": {"electrons_per_atom": 10.0, "centre_eV": -7.39, "lower_mark_eV": -7.5, "upper_mark_eV": -6.8}}, "states_at_the_fermi_level_per_eV_per_atom": 0.54, "mean_states_per_eV_per_atom_in_ranges_from_the_fermi_level": {"−1.5 to 0 eV": 0.42, "−0.3 to 0 eV": 0.56, "0 to 0.3 eV": 0.53, "0 to 1.5 eV": 0.44}, "shares_at_the_fermi_level_percent": {"Zr 4d": 39, "Pt 5d": 15, "Pd 4d": 13, "the rest": 33}, "states_at_the_fermi_level_per_eV_per_atom_of_its_element": {"Zr 4d": 0.85, "Pd 4d": 0.27, "Pt 5d": 0.33, "Zn 3d": 0.007}}, "ground_state": {"method": "r²SCAN", "program": "our DFT code", "energy_above_hull_meV_per_atom": 83, "magnetic_order": "none"}, "notes_on_the_results": {"notes": ["Within 1.5 eV of the Fermi level the density of states, per eV and atom and averaged over about 0.1 eV, is highest (0.65) at +0.60 eV. It stays above half of that from −0.93 to +0.97 eV. Within 1.5 eV of the Fermi level it is lowest (0.21) at −1.10 eV."]}, "run_times": {"this_property": ["Our DFT code, r²SCAN single point with density of states (4 atoms, 10×10×10 k-mesh, 18×18×18 k-mesh for the density of states): 22 s on 4 vCPUs (Intel Xeon)."]}}